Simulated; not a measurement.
{"material": "amorphous Sc₀.₇La₀.₃O₁.₅ on monolayer WS₂", "family": "amorphous insulators on monolayer channels", "design": {"channel": "WS2", "host": "Sc", "guest": "La", "share": 0.3, "nitrogen": 0}, "what": "one cell of amorphous Sc₀.₇La₀.₃O₁.₅", "formula": "La12Sc28O60", "method": "Quenched from the melt with the learned potential PET-MAD, which also gave the vibrations, and relaxed with its cell in r²SCAN (our DFT code). The gap with vibrations is from one snapshot, so its difference from the gap at rest is noisy. A gap is at Γ. It passes over one filled level for every 20 anions, and up to as many empty ones that are spread over fewer than ten atoms. Our DFT code is version 0.2.0, and VASP is version 6.6.1, in our patched build r10. PET-MAD gives forces in two ways, as the gradient of its energy and by a quicker direct prediction, which needn't agree with it. This cell was quenched with the gradient, and the glasses in the method's own check against measurements with the direct forces. The optical permittivity is from r²SCAN in VASP.", "check_against_measurements": {"summary": "This method failed its check, against 20 barriers for holes by photoemission on MoS₂ and WS₂ of one or more layers. A change of insulator was 1.31 eV off (root mean square), where 0.5 was allowed and predicting no change gives 1.28. The values were 1.0 eV off, and the worst, one each of TiO₂ and ZnO, 2.5 eV. Three changes of channel on silica were 0.95 eV off, against 0.57. Six conduction edges by internal photoemission were from 0.4 eV too low to 1.4 eV too high. These figures are from before hydrogen was tethered to the anions in the melt. The channel's gap, which the barrier for electrons subtracts, is unchecked, as are the density, the permittivity and the bonds.", "properties": {}}, "caveats": ["By our own rule, a cell is partly crystallised if its cations' strongest Bragg peak is over half a perfect crystal's. Glassy ones have 0.15 to 0.4 of it, and some lie between.", "The hybrid's gaps of these glasses can miss those of real films by about 2 eV either way. Silica's is 9.9 eV against a measured 8.9 (Afanas'ev and Stesmans, 2000)."], "quench_ps": 13.8, "partly_crystallised": false, "density_g_cm3": 4.462, "optical_permittivity_zz": 4.102, "gap_ev": {"r2scan": 4.296, "hse06": 5.392, "dielectric_dependent_pbe0": 6.086, "dielectric_dependent_pbe0_with_vibrations": 5.903}, "cations": {"La": {"anions_around": 7.0, "median_bond_angstrom": 2.482}, "Sc": {"anions_around": 5.714, "median_bond_angstrom": 2.084}}, "largest_force_left_ev_angstrom": 0.03, "structure_from_learned_potential": {"lattice_angstrom": [[11.325, 0.0, 0.0], [0.0, 11.325, 0.0], [0.0, 0.0, 11.325]], "sites_fractional": [["O", 0.195, 0.6637, 0.5411], ["La", 0.7647, 0.8712, 0.2502], ["Sc", 0.2291, 0.8165, 0.9193], ["O", 0.6887, 0.4908, 0.2772], ["La", 0.0594, 0.8836, 0.4073], ["O", 0.0615, 0.8795, 0.931], ["Sc", 0.8859, 0.7722, 0.9221], ["La", 0.7496, 0.2893, 0.6444], ["O", 0.0334, 0.5509, 0.7099], ["Sc", 0.6578, 0.3317, 0.3531], ["Sc", 0.3936, 0.0479, 0.9337], ["O", 0.9265, 0.3466, 0.7268], ["O", 0.2247, 0.7157, 0.2787], ["O", 0.3573, 0.1979, 0.5566], ["O", 0.6721, 0.2172, 0.211], ["Sc", 0.6842, 0.0338, 0.9931], ["O", 0.5229, 0.1276, 0.0271], ["O", 0.0388, 0.1767, 0.2663], ["Sc", 0.7703, 0.0593, 0.4867], ["O", 0.1395, 0.1358, 0.7083], ["O", 0.4305, 0.4599, 0.7273], ["Sc", 0.5504, 0.8255, 0.4824], ["O", 0.6926, 0.7021, 0.1642], ["O", 0.6236, 0.1224, 0.5974], ["O", 0.3558, 0.1778, 0.8163], ["O", 0.2595, 0.4242, 0.5741], ["O", 0.8376, 0.0853, 0.0841], ["O", 0.1911, 0.3654, 0.7991], ["O", 0.939, 0.4513, 0.9403], ["Sc", 0.4842, 0.0975, 0.4809], ["Sc", 0.4427, 0.8351, 0.7274], ["Sc", 0.3108, 0.5883, 0.1675], ["O", 0.306, 0.9307, 0.7958], ["O", 0.8913, 0.009, 0.3697], ["O", 0.8895, 0.3362, 0.1474], ["O", 0.9715, 0.6598, 0.0271], ["Sc", 0.0627, 0.6988, 0.1701], ["O", 0.3944, 0.0434, 0.3016], ["Sc", 0.5348, 0.1115, 0.199], ["Sc", 0.6555, 0.9987, 0.7228], ["O", 0.1849, 0.9582, 0.241], ["O", 0.5028, 0.2536, 0.3789], ["O", 0.4502, 0.7749, 0.3386], ["Sc", 0.2252, 0.1185, 0.3121], ["La", 0.8326, 0.5571, 0.4398], ["O", 0.2326, 0.0971, 0.0092], ["Sc", 0.8662, 0.5151, 0.7871], ["Sc", 0.8464, 0.1861, 0.2284], ["La", 0.9726, 0.0145, 0.7435], ["O", 0.9624, 0.5737, 0.2577], ["Sc", 0.1805, 0.1964, 0.87], ["Sc", 0.9963, 0.185, 0.4537], ["O", 0.0185, 0.3605, 0.474], ["Sc", 0.0769, 0.3925, 0.6451], ["O", 0.9041, 0.1414, 0.5923], ["O", 0.7506, 0.1034, 0.832], ["Sc", 0.2503, 0.0278, 0.631], ["Sc", 0.3408, 0.8805, 0.2207], ["O", 0.9233, 0.786, 0.75], ["O", 0.0124, 0.1481, 0.9135], ["O", 0.611, 0.9557, 0.1491], ["O", 0.799, 0.9502, 0.6264], ["Sc", 0.325, 0.6694, 0.4244], ["La", 0.5654, 0.7714, 0.0035], ["O", 0.9728, 0.84, 0.2103], ["O", 0.1162, 0.9009, 0.6211], ["La", 0.0498, 0.0186, 0.0818], ["O", 0.6179, 0.8166, 0.6576], ["Sc", 0.5738, 0.6275, 0.2751], ["La", 0.5966, 0.5721, 0.7355], ["Sc", 0.3067, 0.5825, 0.6694], ["La", 0.1283, 0.5299, 0.9256], ["La", 0.8549, 0.2667, 0.9377], ["Sc", 0.0746, 0.7239, 0.657], ["O", 0.6839, 0.7196, 0.4167], ["O", 0.2118, 0.6889, 0.0467], ["O", 0.3873, 0.5244, 0.3437], ["O", 0.4739, 0.6231, 0.1259], ["La", 0.8144, 0.5361, 0.0976], ["O", 0.421, 0.9479, 0.5697], ["O", 0.8043, 0.2294, 0.4041], ["Sc", 0.802, 0.7734, 0.6196], ["O", 0.7603, 0.8759, 0.9769], ["O", 0.7839, 0.5964, 0.6418], ["O", 0.5435, 0.9493, 0.8542], ["O", 0.7154, 0.4088, 0.8081], ["La", 0.0726, 0.3872, 0.2547], ["O", 0.7616, 0.6374, 0.8978], ["O", 0.1965, 0.4656, 0.1144], ["O", 0.6265, 0.9749, 0.4104], ["O", 0.3683, 0.8833, 0.0453], ["Sc", 0.3433, 0.3103, 0.7025], ["O", 0.9396, 0.7399, 0.5086], ["O", 0.4285, 0.6865, 0.5835], ["Sc", 0.3575, 0.3554, 0.4295], ["O", 0.1488, 0.0746, 0.4624], ["O", 0.466, 0.7008, 0.8368], ["O", 0.2111, 0.6863, 0.7888], ["O", 0.6826, 0.4207, 0.5087], ["O", 0.2494, 0.2931, 0.3179]]}, "structure_after_r2scan": {"lattice_angstrom": [[11.224, 0.342, 0.001], [0.342, 11.415, 0.231], [0.001, 0.231, 11.3]], "sites_fractional": [["O", 0.1961, 0.6847, 0.5293], ["La", 0.7734, 0.8584, 0.2799], ["Sc", 0.2401, 0.8047, 0.9061], ["O", 0.694, 0.489, 0.2759], ["La", 0.0715, 0.8726, 0.4072], ["O", 0.0573, 0.8763, 0.919], ["Sc", 0.8786, 0.7741, 0.9173], ["La", 0.7341, 0.2895, 0.6596], ["O", 0.0383, 0.5421, 0.6822], ["Sc", 0.6591, 0.3256, 0.3448], ["Sc", 0.3899, 0.0547, 0.9464], ["O", 0.921, 0.3544, 0.7139], ["O", 0.2281, 0.7062, 0.2714], ["O", 0.3723, 0.214, 0.5617], ["O", 0.6769, 0.2139, 0.1994], ["Sc", 0.6948, 0.0541, 0.0095], ["O", 0.5171, 0.1244, 0.0399], ["O", 0.0401, 0.1731, 0.2708], ["Sc", 0.7721, 0.0541, 0.5001], ["O", 0.1323, 0.1554, 0.6878], ["O", 0.4286, 0.4671, 0.7439], ["Sc", 0.5403, 0.8181, 0.4887], ["O", 0.6981, 0.7092, 0.17], ["O", 0.6262, 0.1148, 0.6097], ["O", 0.3553, 0.1809, 0.819], ["O", 0.2706, 0.4352, 0.5683], ["O", 0.8533, 0.0826, 0.0841], ["O", 0.1904, 0.365, 0.7956], ["O", 0.945, 0.4599, 0.9306], ["Sc", 0.4909, 0.0959, 0.4943], ["Sc", 0.4436, 0.8629, 0.7343], ["Sc", 0.3182, 0.5863, 0.1621], ["O", 0.2878, 0.9428, 0.7915], ["O", 0.8966, 0.0006, 0.3831], ["O", 0.89, 0.3348, 0.1435], ["O", 0.9679, 0.661, 0.0276], ["Sc", 0.063, 0.6878, 0.1706], ["O", 0.395, 0.0344, 0.2918], ["Sc", 0.5406, 0.1072, 0.2129], ["Sc", 0.6722, 0.9975, 0.7545], ["O", 0.1857, 0.9542, 0.2417], ["O", 0.5097, 0.2363, 0.3698], ["O", 0.4488, 0.77, 0.3409], ["Sc", 0.2244, 0.1141, 0.3047], ["La", 0.8301, 0.5415, 0.4443], ["O", 0.2269, 0.1109, 0.0144], ["Sc", 0.875, 0.5191, 0.7709], ["Sc", 0.8543, 0.181, 0.2277], ["La", 0.9747, 0.014, 0.7511], ["O", 0.9591, 0.5691, 0.2611], ["Sc", 0.1776, 0.197, 0.8583], ["Sc", 0.995, 0.1785, 0.4608], ["O", 0.0181, 0.3522, 0.4683], ["Sc", 0.0811, 0.3793, 0.6379], ["O", 0.8917, 0.1423, 0.5985], ["O", 0.7347, 0.136, 0.8407], ["Sc", 0.2361, 0.025, 0.6234], ["Sc", 0.345, 0.8786, 0.2187], ["O", 0.9141, 0.7359, 0.754], ["O", 0.0115, 0.1474, 0.9034], ["O", 0.6355, 0.955, 0.1523], ["O", 0.8066, 0.9408, 0.645], ["Sc", 0.331, 0.657, 0.4181], ["La", 0.5724, 0.7875, 0.0063], ["O", 0.9778, 0.8343, 0.2125], ["O", 0.1019, 0.902, 0.6253], ["La", 0.0574, 0.0069, 0.0742], ["O", 0.6128, 0.816, 0.6616], ["Sc", 0.5769, 0.6302, 0.275], ["La", 0.5881, 0.5863, 0.7582], ["Sc", 0.3072, 0.5861, 0.6626], ["La", 0.1325, 0.5298, 0.9241], ["La", 0.8583, 0.2792, 0.939], ["Sc", 0.067, 0.7179, 0.6508], ["O", 0.6818, 0.7156, 0.4216], ["O", 0.2139, 0.6872, 0.0394], ["O", 0.4003, 0.5158, 0.3348], ["O", 0.4794, 0.6369, 0.1246], ["La", 0.8128, 0.5406, 0.0959], ["O", 0.4082, 0.95, 0.5652], ["O", 0.8064, 0.221, 0.398], ["Sc", 0.7937, 0.7671, 0.6165], ["O", 0.7579, 0.911, 0.9175], ["O", 0.766, 0.5927, 0.6392], ["O", 0.5277, 0.9596, 0.8505], ["O", 0.7204, 0.4229, 0.8214], ["La", 0.0715, 0.3809, 0.2529], ["O", 0.7349, 0.6599, 0.9163], ["O", 0.1942, 0.4737, 0.1196], ["O", 0.6285, 0.9711, 0.4209], ["O", 0.3654, 0.8877, 0.0435], ["Sc", 0.3522, 0.3186, 0.7072], ["O", 0.9315, 0.7393, 0.5044], ["O", 0.4349, 0.6761, 0.5762], ["Sc", 0.363, 0.3481, 0.4266], ["O", 0.1557, 0.0662, 0.4592], ["O", 0.4414, 0.7261, 0.8469], ["O", 0.2019, 0.6792, 0.7829], ["O", 0.6783, 0.4067, 0.5013], ["O", 0.2526, 0.2853, 0.321]]}, "run_times": ["r²SCAN and HSE06 on the channel in our DFT code, 2 runs (3 to 12 atoms): 22 to 28 s each on 16 vCPUs (AMD EPYC, Intel Xeon).", "melt and quench of the film with PET-MAD, 16 runs (122 atoms): 1,379 to 2,052 s each on 4 vCPUs (AMD EPYC, Intel Xeon).", "relaxation of the sheet on the film with PET-MAD and D3, 16 runs (158 atoms): 393 to 631 s each on 4 vCPUs (AMD EPYC).", "r²SCAN+rVV10 relaxation of the stack in our DFT code, 16 runs (158 atoms): 63 to 123 s each on 16 vCPUs (AMD EPYC, Intel Xeon).", "melt, quench and vibrations of the glass with PET-MAD, on its energy's gradient, 6 runs (100 atoms): 1,749 to 1,962 s each on 4 vCPUs (Intel Xeon).", "r²SCAN relaxation of the glass in our DFT code, 6 runs (100 atoms): 109 to 480 s each on 16 vCPUs (AMD EPYC).", "levels of the glass in our DFT code, once with HSE06 and twice with dielectric-dependent PBE0, 6 runs (100 atoms): 213 to 398 s each on 16 vCPUs (AMD EPYC, Intel Xeon)."]}